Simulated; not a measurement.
{"step": "Hf(NH)F* + H* → Hf(NH)* + HF*", "face": "HfN(100)", "about": "Part of a network of reactions for the thermal atomic layer deposition of HfN on itself. The slab was cut from the crystal at rev-vdW-DF2's lattice (a = 4.529 Å), and is 6.9 Å thick, with its lowest 50% of atoms held and Hf and N outermost. In rev-vdW-DF2 it had the lowest surface energy of 6 endings with the film's own formula, of 6 low-index faces that aren't polar, each in its smallest cell. In rev-vdW-DF2's tests of this slab with Cl, CO and an adatom, a finer k-mesh than the energies' moved an energy of adsorption by up to 0.02 eV (1.1%), a wider cell (where the site was the same) by 0.01 eV (0.6%), and more held layers by 0.07 eV (3.0%), where the percentages are of those energies' mean size. Its low work function can bring the program's warning of density in the vacuum, but 7.5 Å more vacuum moved the energies of NH₃, NH₂ and Br by at most 0.001 eV (0.1% of their binding). Vibrations are taken on a rigid slab, so by the reduced mass the stretch of a bond to one of its N, other than H's, can be a quarter or more too low.", "method": "Plane-wave PAW DFT in our DFT code. rev-vdW-DF2 made the structures and vibrations, from starts that learned potentials proposed, and r²SCAN+rVV10, optB88-vdW and RPBE are single points on those structures. optB88-vdW is close kin to rev-vdW-DF2, so their agreement shows little, and RPBE has no dispersion, so it binds large fragments too weakly. A star marks what is adsorbed. Each fragment is alone in its cell on a clean face, where a film that grows is crowded and rough. Energies are electronic, with no zero-point energy unless they say so. The slab is Hf40N40, with its lowest 40 atoms held, in a cell of 1.03 nm² by 22.5 Å, with a dipole correction. Its k-mesh is 2×2 shifted for structures and 3×3 for energies, which are extrapolated from a Gaussian smearing of 0.2 eV. Each energy had a search for lower electronic states. rev-vdW-DF2's also tested for a magnet, and the other methods have spin only where it found one. Wavenumbers are with the slab held still, so by the reduced mass the stretch of a bond to one of its atoms is too low, by up to about half where that atom is much the lighter. Reactants and products are each at their lowest found, and apart, from runs that aren't among those timed here. Atoms count as bonded within 1.22 times the sum of their covalent radii plus 0.1 Å, and hollows of different stacking aren't told apart.", "search": "The learned potential PET-MAD began 18 scans and 40 guesses with the bonds half made, and refined the lowest, which it also tried at 24 other places. Another learned potential climbed from 32 copies of the lowest tops. DFT tried 1 of the lowest paths, and a lower one may exist. Moves between sites and conformers are taken to be faster than the step. One calculator jumped between all these structures, which is the likely cause of any warning on its trajectory's energy.", "known_errors": ["Against 15 barriers of small molecules on Ru, Rh, Ir and NiAl, derived from measurements (three are those of functionals that match molecular beams, one of them RPBE), the mean absolute error was 0.41 eV (46% of the mean size) in rev-vdW-DF2, 0.50 (55%) in r²SCAN+rVV10, 0.35 (39%) in optB88-vdW and 0.16 (18%) in RPBE. On average rev-vdW-DF2 put the 7 from the gas 0.56 eV (77%) too low, the 5 splittings on the surface 0.29 eV (31%) too low and the 3 recombinations 0.28 eV (22%) too high. In rev-vdW-DF2, 29 differences between them of over 0.2 eV (0.87 on average) were 58% off, and 86% had the right sign. So rev-vdW-DF2 missed our pass mark (0.2 eV and 25%, with differences under 50% off and 85% right in sign). RPBE met it. Trends between faces are barely tested. No measured case had a halogen, a precursor or a large ligand, or was on Mo or a silicide.", "In all 26 whole reactions that were checked against tabulated enthalpies (of metal halides, carbonyls and RuO₄), all four methods put the way from the gaseous precursor to the film too far uphill, by a mean 1.6 to 1.9 eV a molecule (47% to 57% of the mean size). Their spread doesn't show this error, and how it's shared among the steps is unknown.", "A random 162 steps were searched again on PET-MAD alone, about three times as hard and from another seed. In rev-vdW-DF2 its top was over 0.1 eV lower (about 14% of a typical barrier) in 24, and that much higher in 11. Only 10 of the lower ones were converged saddles that lead to the products, and those were at most 0.5 eV lower.", "As a test of the program alone, VASP made r²SCAN+rVV10 single points on the same structures for 1099 steps of smaller fragments without spin. Its barriers differed from our DFT code's by a mean 0.004 eV (0.6% of their mean size), and by at most 0.03."], "outcome": "On the lowest proposed path DFT couldn't converge this step's saddle, so the barrier is only an estimate, which may be too high or too low. The top is no stationary point: DFT relaxed it with its reacting coordinates held where PET-MAD's path was highest, and with springs on any other bond within the adsorbate that was about to part. ", "in_rev-vdW-DF2": {"apart": {"Hf(NH)F*": "Hf to 4 Hf and 1 N; F to 1 Hf; N to 1 Hf", "H*": "H to 1 Hf", "Hf(NH)*": "Hf to 4 Hf and 1 N; N to 1 Hf"}, "at_the_top": {"bonds_to_the_slab_Å": {"Hf1–N(s)": [2.08], "Hf1–Hf(s)": [3.09, 3.1, 3.13, 3.19], "F2–Hf(s)": [2.31], "N3–Hf(s)": [2.12]}, "own_bonds_Å": {"Hf1–N3": 1.99, "N3–H4": 1.02, "F2–H5": 1.09}, "bader_charge_e": -0.6, "bader_charges_e": {"Hf1": 0.97, "F2": -0.75, "N3": -1.47, "H4": 0.35, "H5": 0.3}, "work_function_eV": {"clean": 2.87, "with_it": 3.27}, "d_band_centre_of_the_bonded_atoms_when_clean_eV": 1.44, "moment_of_the_cell_μB": 0.43, "largest_move_of_a_slab_atom_Å": 0.25}}, "notes": ["HF* has no energy, as it relaxed to F* + H*."], "doubts": ["Some of these results are doubtful; see the notes after them."], "notes_on_the_results": {"doubts": ["No minimum was found for HF on this face, so the barrier leaves out the products. With HF as a gas they lie 3.60 eV above the reactants in rev-vdW-DF2, and 0.63 eV above this top, so freeing it takes at least that much more.", "The minimum just before the top, with the reactants side by side, lies 0.38 eV below them apart, so the barrier from there is that much higher."]}, "run_times": ["a search for a fragment's poses with the learned potential PET-MAD (84 atoms): 709 s on 16 vCPUs (Intel Xeon).", "a search for a step's saddles with the learned potential PET-MAD (85 atoms): 1,821 s on 16 vCPUs (AMD EPYC).", "rev-vdW-DF2 search for a saddle and its ends in our DFT code, with the learned potential PET-MAD choosing the steps (85 atoms): 7,437 s on 16 vCPUs (AMD EPYC).", "rev-vdW-DF2 relaxation of a slab in our DFT code (80 atoms): 41 s on 16 vCPUs (AMD EPYC).", "rev-vdW-DF2 single point on a slab in our DFT code, with a search for lower electronic states, 3 runs (80 to 85 atoms): 29 to 2,725 s each on 16 vCPUs (AMD EPYC, Intel Xeon).", "r²SCAN+rVV10 single point on a slab in our DFT code, with a search for lower electronic states, 2 runs (80 to 85 atoms): 399 to 1,289 s each on 16 vCPUs (AMD EPYC, Intel Xeon).", "optB88-vdW single point on a slab in our DFT code, with a search for lower electronic states, 2 runs (80 to 85 atoms): 164 to 842 s each on 16 vCPUs (AMD EPYC, Intel Xeon).", "RPBE single point on a slab in our DFT code, with a search for lower electronic states, 2 runs (80 to 85 atoms): 51 to 840 s each on 16 vCPUs (AMD EPYC, Intel Xeon).", "searches for saddles and their ends with a learned potential, and not DFT (85 atoms): 24 s on one shared H100.", "rev-vdW-DF2 force constants of an adsorbate by finite differences in our DFT code (85 atoms): 1,197 s on 16 vCPUs (AMD EPYC)."]}